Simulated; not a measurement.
{"material": "amorphous SiO₂/largely crystalline HfO₂ with an oxide layer of 50% Al and 50% Lu", "family": "dipole layers between amorphous silica and largely crystalline hafnia", "design": {"dopant": "Al", "codopant": "Lu", "share": 50}, "added_cations_1e14_per_cm2": {"Al": 3.63, "Lu": 3.63}, "method": "Learned potentials made this structure. NEP89 quenched the two films, and PET-MAD relaxed them, and then, with every mass set to 25 u, melted the middle of the stack at 5000 K, held it at 3200 K for 4.5 ps, cooled it to 1400 K in 9 ps and then to 100 K, and relaxed it. r²SCAN at 500 eV (PAW, Γ point, dipole correction) then relaxed it for up to 12 steps, towards 0.12 eV/Å. Atoms tagged 0 stayed where the potentials put them, and those tagged 2 moved as one body. The undoped stacks' and crystalline oxides' values were calculated beforehand in the DFT code, with the same PAW files. A threshold shift is the vacuum step of a blank, which is the same stack with a layer of HfO₂, less this stack's.", "check_against_measurements": "This method missed its check: for six elements, differences between mean shifts were 0.32 V off, where 0.25 was allowed and predicting no change gives 0.44. That supports a large change's direction, and not its size. The other quantities are unchecked. Measured with Al alone, in other stacks: +40 mV for each 10¹⁴/cm² (Suarez-Segovia et al., IEEE Electron Device Letters), and +0.12 V for 0.56 nm of its oxide (Zheng et al., IEEE Transactions on Electron Devices, 2022). No measured shift was compared for Lu.", "limits": "There is no silicon channel, gate metal or fixed charge, and the layer was put at the interface by hand. The potentials have no explicit long-range electrostatics. PET-MAD's energies favour large dipoles more than r²SCAN's do, so it probably exaggerates differences between layers. The slab's free faces can set its gap. The melt's height is fixed by an assumed volume for each oxide, which the added thickness mostly repeats.", "note": "This is one small glass. Its step scatters from glass to glass by 0.6 to 1.2 V, depending on the layer, so only the mean of many is a prediction. A state's shares are as the DFT code divides it among the atoms, and another division would give other shares.", "zero_of_the_shifts": "The blank only adds HfO₂ to HfO₂, which should shift nothing, yet its vacuum step lies 0.26 ± 0.05 V from that of the stack with no layer, for an unknown cause. So the zero of these shifts is unsure by about that much, and those from the blank were mostly more negative than the measured ones. This layer's mean shift is negative from the blank and positive from the stack with no layer, so the calculation doesn't show which way it moves a threshold.", "threshold_shift_of_all_cells_V": {"mean": -0.135, "standard_error": 0.084, "cells": 128, "mean_from_the_stack_with_no_layer": 0.13}, "r2SCAN": {"vacuum_step_hafnia_less_silica_eV": -1.262, "slab_gap_eV": 4.028, "highest_filled_state_shares": {"O": 0.9, "Si": 0.03, "Hf": 0.0, "Al": 0.0, "Lu": 0.07}, "lowest_empty_state_shares": {"O": 0.45, "Si": 0.0, "Hf": 0.53, "Al": 0.0, "Lu": 0.01}, "threshold_shift_V": -0.6, "largest_force_left_eV_per_angstrom": 0.116, "dopants": {"Al": {"effective_coordination_number": 4.1, "oxygen_bond_angstrom": 1.788, "share_of_its_oxygens_on_Si": 0.27, "share_of_its_oxygens_on_Hf": 0.8}, "Lu": {"effective_coordination_number": 4.23, "oxygen_bond_angstrom": 2.122, "share_of_its_oxygens_on_Si": 0.69, "share_of_its_oxygens_on_Hf": 0.31}}, "Si_O_Si_bridges": 42, "oxygens_on_one_Si": 12, "O_O_bonds": 0}, "structure_from_the_learned_potentials": {"cell_angstrom": [10.5, 10.5, 29.0], "elements": "O O O O Si O Si O O O O O Si O O Si Si Si O Si Si O O O Si O Si O O Si O O O Si O O O O O Si Si O O Si O O O O O Si Si O O O O O O Si Si O Si O O O Si Si O O Si O O Si O Hf Hf O O O O O O O O O O O O Hf O O Hf Hf O O O Hf Hf O O Hf O Hf Hf O Hf Hf Hf Hf O O Hf O Hf O O O O O O O O O O Hf O O O O Hf Hf Hf Hf O O O O Hf O Hf O O Hf O O Al Lu O O O O O Al O O O O O Al Al O Lu Lu O Lu", "tags": "01001111001000010100011011110001001000001110110010001011111100011010110121211222221112211222122211121112112111222212111121112122211212222221211111111111111111111111", "positions_angstrom": [[7.958, 3.794, 7.798], [5.889, 8.33, 10.134], [5.118, 6.359, 5.498], [9.864, 5.05, 6.247], [2.971, 9.529, 9.744], [0.91, 2.802, 9.984], [4.415, 3.621, 10.554], [5.701, 0.186, 12.082], [9.252, 0.925, 7.949], [0.346, 1.408, 5.816], [2.783, 4.08, 14.12], [6.62, 9.999, 7.812], [1.799, 3.466, 8.76], [5.679, 4.941, 7.586], [5.818, 0.955, 5.638], [0.005, 7.447, 12.406], [1.825, 1.175, 6.494], [6.882, 7.548, 11.128], [1.164, 7.209, 6.704], [4.845, 2.131, 6.189], [5.746, 4.946, 5.954], [5.923, 3.758, 9.839], [4.803, 5.488, 14.668], [1.703, 10.051, 6.499], [0.996, 1.31, 10.633], [4.387, 4.555, 11.928], [9.508, 4.967, 13.792], [9.365, 2.78, 18.454], [5.318, 7.782, 7.827], [0.31, 5.913, 7.278], [3.46, 8.271, 6.152], [4.109, 2.175, 11.082], [8.858, 8.914, 8.978], [5.643, 9.071, 8.76], [3.247, 8.722, 11.136], [2.117, 8.838, 8.578], [7.311, 4.863, 5.489], [4.976, 3.59, 5.437], [1.847, 2.175, 7.782], [2.095, 8.552, 6.979], [9.268, 7.432, 9.566], [9.366, 8.237, 13.197], [7.648, 0.511, 10.15], [9.296, 1.217, 6.319], [8.344, 5.99, 14.275], [3.228, 3.954, 9.42], [4.357, 10.012, 9.078], [9.771, 6.56, 8.304], [7.952, 6.727, 10.21], [6.4, 3.652, 8.27], [5.002, 7.804, 6.227], [8.697, 2.614, 5.743], [10.357, 7.508, 10.776], [8.28, 0.032, 5.77], [10.19, 0.407, 10.281], [0.454, 9.545, 17.684], [1.328, 8.272, 12.782], [8.959, 0.035, 9.275], [7.159, 10.436, 11.598], [3.65, 9.13, 13.684], [6.719, 10.214, 6.174], [3.318, 1.574, 5.916], [5.481, 2.404, 7.699], [1.177, 1.377, 12.234], [8.495, 9.46, 13.789], [8.514, 4.124, 6.301], [2.277, 0.4, 10.215], [6.064, 8.851, 5.55], [3.788, 5.1, 13.339], [7.643, 8.884, 11.67], [1.253, 4.799, 8.011], [2.925, 8.113, 12.658], [6.405, 2.482, 21.739], [6.529, 7.004, 18.288], [7.869, 2.48, 23.132], [7.174, 8.95, 14.54], [10.218, 7.761, 15.911], [1.152, 5.983, 21.742], [1.152, 9.487, 21.739], [1.154, 2.486, 21.749], [9.127, 9.496, 21.541], [3.916, 7.736, 23.498], [2.57, 1.19, 18.904], [5.066, 0.746, 19.892], [0.466, 2.256, 14.993], [6.722, 4.228, 23.561], [3.879, 9.497, 21.542], [9.748, 2.945, 16.454], [5.172, 4.074, 19.936], [3.914, 4.234, 23.509], [5.292, 7.731, 22.032], [7.874, 5.98, 23.131], [1.098, 2.746, 17.287], [1.477, 7.735, 23.551], [9.13, 2.484, 21.55], [5.286, 0.733, 22.031], [7.775, 2.963, 19.623], [5.95, 8.915, 17.855], [9.579, 10.246, 14.771], [0.036, 0.736, 22.034], [0.066, 0.736, 19.88], [2.475, 2.533, 15.452], [4.516, 9.449, 19.149], [6.727, 7.731, 23.557], [3.708, 5.566, 19.5], [7.022, 0.683, 17.525], [7.874, 9.484, 23.128], [0.943, 2.621, 19.274], [6.407, 2.548, 18.283], [8.05, 7.718, 19.313], [2.624, 5.983, 23.128], [6.401, 9.482, 21.742], [2.623, 2.484, 23.136], [9.162, 4.235, 23.505], [0.035, 4.342, 19.997], [1.47, 0.733, 23.56], [2.096, 6.54, 19.047], [5.002, 7.558, 19.846], [10.424, 7.886, 19.9], [8.159, 1.769, 16.225], [9.161, 0.732, 23.506], [7.469, 6.621, 16.573], [2.724, 3.767, 19.327], [9.431, 6.078, 19.489], [6.719, 0.733, 23.557], [7.743, 4.982, 19.201], [3.912, 0.736, 23.505], [1.473, 4.237, 23.563], [0.039, 7.736, 22.029], [4.329, 2.429, 18.833], [9.309, 9.625, 19.358], [0.038, 4.232, 22.037], [10.161, 6.035, 17.63], [9.129, 5.986, 21.545], [9.166, 7.737, 23.498], [3.881, 5.981, 21.545], [2.623, 9.488, 23.126], [3.879, 2.488, 21.55], [5.286, 4.229, 22.036], [2.521, 6.309, 16.276], [6.403, 5.979, 21.746], [1.358, 7.296, 17.436], [2.981, 9.032, 17.911], [3.221, 6.563, 12.9], [9.171, 6.333, 16.077], [6.52, 6.9, 14.374], [7.845, 0.693, 19.386], [3.748, 3.478, 16.76], [8.496, 9.718, 17.409], [9.916, 4.738, 15.435], [2.267, 0.51, 16.16], [1.949, 10.486, 17.788], [9.193, 3.556, 13.157], [4.949, 0.689, 17.263], [3.801, 1.416, 14.36], [0.03, 5.895, 12.919], [8.246, 0.34, 12.816], [9.799, 9.404, 16.295], [3.926, 5.22, 16.28], [4.8, 5.859, 17.733], [3.717, 0.688, 12.34], [9.929, 1.624, 13.346], [6.228, 6.777, 12.33], [4.061, 10.221, 15.547]]}, "structure_after_r2SCAN": {"cell_angstrom": [10.5, 10.5, 29.0], "elements": "O O O O Si O Si O O O O O Si O O Si Si Si O Si Si O O O Si O Si O O Si O O O Si O O O O O Si Si O O Si O O O O O Si Si O O O O O O Si Si O Si O O O Si Si O O Si O O Si O Hf Hf O O O O O O O O O O O O Hf O O Hf Hf O O O Hf Hf O O Hf O Hf Hf O Hf Hf Hf Hf O O Hf O Hf O O O O O O O O O O Hf O O O O Hf Hf Hf Hf O O O O Hf O Hf O O Hf O O Al Lu O O O O O Al O O O O O Al Al O Lu Lu O Lu", "tags": "01001111001000010100011011110001001000001110110010001011111100011010110121211222221112211222122211121112112111222212111121112122211212222221211111111111111111111111", "positions_angstrom": [[7.958, 3.794, 7.798], [5.937, 8.335, 10.127], [5.118, 6.359, 5.498], [9.864, 5.05, 6.247], [2.957, 9.58, 9.717], [0.893, 2.829, 9.975], [4.434, 3.692, 10.502], [5.749, 0.3, 12.044], [9.252, 0.925, 7.949], [0.346, 1.408, 5.816], [2.993, 4.245, 14.054], [6.62, 9.999, 7.812], [1.799, 3.466, 8.76], [5.679, 4.941, 7.586], [5.818, 0.955, 5.638], [0.112, 7.537, 12.337], [1.825, 1.175, 6.494], [6.958, 7.625, 11.144], [1.164, 7.209, 6.704], [4.845, 2.131, 6.189], [5.746, 4.946, 5.954], [5.954, 3.764, 9.83], [5.075, 5.588, 14.53], [1.703, 10.051, 6.499], [1.0, 1.323, 10.586], [4.475, 4.689, 11.814], [9.728, 5.036, 13.681], [9.832, 2.972, 18.347], [5.318, 7.782, 7.827], [0.31, 5.913, 7.278], [3.46, 8.271, 6.152], [4.079, 2.269, 11.051], [8.858, 8.914, 8.978], [5.643, 9.071, 8.76], [3.257, 8.883, 11.16], [2.117, 8.838, 8.578], [7.311, 4.863, 5.489], [4.976, 3.59, 5.437], [1.847, 2.175, 7.782], [2.095, 8.552, 6.979], [9.329, 7.461, 9.566], [9.412, 8.269, 13.108], [7.668, 0.578, 10.106], [9.296, 1.217, 6.319], [8.569, 6.03, 14.194], [3.236, 3.99, 9.377], [4.357, 10.012, 9.078], [9.771, 6.56, 8.304], [8.053, 6.775, 10.291], [6.4, 3.652, 8.27], [5.002, 7.804, 6.227], [8.697, 2.614, 5.743], [10.478, 7.624, 10.709], [8.28, 0.032, 5.77], [10.204, 0.397, 10.275], [0.907, 9.69, 17.483], [1.404, 8.361, 12.805], [8.97, 0.038, 9.269], [7.206, 10.552, 11.574], [3.749, 9.239, 13.684], [6.719, 10.214, 6.174], [3.318, 1.574, 5.916], [5.481, 2.404, 7.699], [1.259, 1.351, 12.177], [8.601, 9.55, 13.689], [8.514, 4.124, 6.301], [2.277, 0.488, 10.053], [6.064, 8.851, 5.55], [3.988, 5.25, 13.255], [7.678, 8.997, 11.657], [1.253, 4.799, 8.011], [3.003, 8.23, 12.675], [6.952, 2.683, 21.556], [7.012, 7.226, 18.189], [8.416, 2.68, 22.949], [7.283, 9.11, 14.504], [10.656, 7.89, 15.727], [1.698, 6.183, 21.56], [1.699, 9.687, 21.556], [1.701, 2.686, 21.566], [9.674, 9.696, 21.359], [4.463, 7.937, 23.315], [3.075, 1.36, 18.75], [5.603, 0.952, 19.715], [0.813, 2.328, 14.894], [7.269, 4.428, 23.378], [4.426, 9.697, 21.36], [10.162, 3.107, 16.35], [5.708, 4.256, 19.745], [4.461, 4.435, 23.326], [5.839, 7.931, 21.85], [8.421, 6.18, 22.948], [1.548, 2.959, 17.14], [2.024, 7.936, 23.368], [9.677, 2.684, 21.367], [5.833, 0.933, 21.848], [8.197, 3.146, 19.459], [6.451, 9.149, 17.758], [9.777, 10.279, 14.61], [0.583, 0.936, 21.851], [0.604, 0.896, 19.679], [2.817, 2.675, 15.346], [4.968, 9.67, 19.009], [7.274, 7.931, 23.374], [4.208, 5.748, 19.331], [7.478, 0.799, 17.395], [8.421, 9.684, 22.945], [1.441, 2.823, 19.116], [6.902, 2.716, 18.067], [8.546, 7.898, 19.208], [3.171, 6.183, 22.945], [6.948, 9.682, 21.56], [3.17, 2.684, 22.954], [9.708, 4.435, 23.322], [0.577, 4.554, 19.82], [2.017, 0.933, 23.378], [2.587, 6.68, 18.875], [5.487, 7.759, 19.681], [10.953, 8.064, 19.698], [8.639, 1.874, 16.073], [9.708, 0.932, 23.324], [7.933, 6.844, 16.477], [3.238, 3.948, 19.154], [9.923, 6.247, 19.32], [7.266, 0.933, 23.374], [8.233, 5.17, 19.041], [4.459, 0.936, 23.322], [2.02, 4.437, 23.38], [0.586, 7.936, 21.846], [4.817, 2.61, 18.617], [9.809, 9.796, 19.184], [0.585, 4.432, 21.854], [10.632, 6.186, 17.462], [9.676, 6.186, 21.362], [9.713, 7.937, 23.316], [4.428, 6.181, 21.362], [3.17, 9.688, 22.944], [4.426, 2.688, 21.368], [5.833, 4.429, 21.854], [2.952, 6.49, 16.142], [6.95, 6.179, 21.563], [1.813, 7.49, 17.306], [3.429, 9.2, 17.799], [3.371, 6.697, 12.856], [9.601, 6.483, 15.946], [6.784, 6.993, 14.387], [8.346, 0.872, 19.223], [4.186, 3.611, 16.618], [8.955, 9.84, 17.271], [10.267, 4.87, 15.29], [2.715, 0.678, 16.063], [2.389, 10.648, 17.674], [9.392, 3.617, 13.093], [5.393, 0.862, 17.122], [4.094, 1.583, 14.187], [0.202, 5.971, 12.772], [8.32, 0.452, 12.767], [10.216, 9.518, 16.122], [4.307, 5.355, 16.174], [5.271, 6.051, 17.549], [3.737, 0.744, 12.259], [10.068, 1.678, 13.377], [6.338, 6.874, 12.372], [4.517, 10.418, 15.367]]}, "run_times": ["melt and quench of 2 cells with the learned potential PET-MAD, 64 runs (164 atoms): 1,995 to 9,779 s each on 4 vCPUs (AMD EPYC, Intel Xeon).", "r²SCAN relaxation, 128 runs (164 atoms): 112 to 1,323 s each on 16 vCPUs (AMD EPYC, Intel Xeon).", "HSE06 single point, 4 runs (164 atoms): 465 to 847 s each on 16 vCPUs (AMD EPYC, Intel Xeon)."]}